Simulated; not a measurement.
{"molecule": "Ru(CNMe)", "what": "The cross section and rate for the ionisation of (methyl isocyanide)ruthenium by electrons, with its polarisability, in the gas", "formula": "C2H3NRu", "ligands": {"CNMe": "methyl isocyanide"}, "about": "Each species is calculated as one molecule in vacuum, in its lowest form found. Molecules are chosen to fill series, and some have never been made.", "series": ["The ions of M(CNMe), in the gas", "The ions of RuL (L neutral), in the gas", "The ions of Ru(CO)ₙ(CNMe), in the gas"], "method": {"structure": "The lowest form found of the neutral, a triplet, from starts that the learned potential OrbMol-v2 proposed. It was relaxed in ωB97X-D3(BJ), in PySCF.", "cross_section": "The binary-encounter-Bethe (BEB) model of Kim and Rudd (Phys. Rev. A 50, 3954), a formula with no fitted constant, on the binding and kinetic energies of Hartree–Fock orbitals from PySCF 2.15.1. Those are in def2-TZVP. The level with the largest share (100%) of the orbital that ωB97X-D3(BJ)'s ion lacks is moved to ωB97M-V's vertical ionisation energy, as is any that lies above that, and the others keep Hartree–Fock's energies, which are often too deep. The rates depend strongly on those levels, so they're rougher than the peak. It's the total over all the ions that a collision gives, but leaves out excitation followed by autoionisation. Orbitals of like energies are listed together. Atoms beyond Ne have that basis uncontracted, and SBKJC core potentials, after Huo and Kim (Chem. Phys. Lett. 319, 576). Ionisation from those cores is left out.", "on_G₀W₀'s_levels": "The same sum, on ωB97X-D3(BJ)'s orbitals in that basis, with their binding energies from PySCF's G₀W₀ (density-fitted, by analytic continuation), and with no level moved. Each estimates a band of the photoelectron spectrum, without spin–orbit coupling, though beyond about 20 eV a real band often breaks up into satellites. Levels that DFT puts deeper than 40 eV only keep DFT's energies, and are marked so. A level's make-up is Löwdin's, in the free atoms' orbitals. Each spin has levels of its own, which only roughly stand for the ion's multiplets.", "dipole_and_polarisability": "ωB97M-V without its VV10 term, in PySCF, with all electrons in x2c-TZVPPall and diffuse functions. The polarisability is the electronic part alone, from the dipole in small static fields."}, "checks_against_measurements": ["On 1 measured peak cross section of a transition metal's compound, BEB on Hartree–Fock's levels is off by 0.30 Å² (2.0%), but that is too few to judge. BEB on G₀W₀'s levels is off by 9.7%.", "The rates, and the cross sections away from the peak, aren't checked.", "On 23 measured first photoelectron bands of transition metals' compounds (mostly closed shells), G₀W₀ is off by a mean of 0.25 eV (2.6%) and at most 0.7 eV, which passes the limit of 5% that was set beforehand. Their deeper levels aren't checked.", "On 16 measured polarisabilities (of hydrides, halides, three metallocenes and OsO4), ωB97M-V is off by a mean of 0.31 Å³ (3.6%), which passes the limit of 6% that was set beforehand, as do its trends. It had no case like this one, so this counts as unchecked."], "vertical_ionisation_energy_eV": {"ωB97M-V": 6.33, "PBE0-D3(BJ)": 6.4, "r²SCAN-D4": 6.54, "B2GP-PLYP-D3(BJ)": 6.49, "CCSD(T)": 6.35}, "Hartree–Fock_orbitals_[binding_eV,kinetic_eV,electrons]": [[6.8, 41.0, 1], [7.2, 58.6, 2], [7.4, 64.8, 1, "moved to the ionisation energy"], [8.5, 62.5, 3], [9.5, 65.7, 1], [12.7, 37.8, 4], [15.1, 49.0, 2], [16.9, 28.4, 4], [19.6, 43.4, 2], [27.3, 43.5, 2], [33.7, 57.1, 2], [54.8, 59.6, 3], [58.4, 59.1, 3], [82.4, 37.0, 1], [85.3, 36.7, 1], [306.8, 436.0, 4], [423.4, 601.6, 2]], "BEB_cross_section_Å²": {"8 eV": 0.509, "10 eV": 1.69, "12 eV": 2.91, "15 eV": 4.71, "20 eV": 7.49, "30 eV": 11.2, "50 eV": 14.0, "70 eV": 14.5, "100 eV": 14.0, "200 eV": 11.2, "500 eV": 6.6, "1000 eV": 4.01}, "its_peak": {"eV": 70, "Å²": 14.5}, "BEB_rate_coefficient_for_Maxwellian_electrons_m³_per_s": {"kT = 2 eV": {"value": 1.8e-15, "with_the_methods'_highest_and_lowest_ionisation_energies": [1.7e-15, 1.8e-15]}, "kT = 3 eV": {"value": 8.4e-15, "with_the_methods'_highest_and_lowest_ionisation_energies": [8.2e-15, 8.4e-15]}, "kT = 5 eV": {"value": 3.5e-14, "with_the_methods'_highest_and_lowest_ionisation_energies": [3.4e-14, 3.5e-14]}, "kT = 10 eV": {"value": 1.3e-13, "with_the_methods'_highest_and_lowest_ionisation_energies": [1.3e-13, 1.3e-13]}}, "on_G₀W₀'s_levels": {"G₀W₀_levels_[binding_eV,kinetic_eV,electrons,make-up]": [[6.0, 63.4, 1, "100% Ru 4d"], [6.5, 41.6, 1, "52% Ru 4d, 34% Ru 5s"], [6.5, 59.1, 2, "81% Ru 4d"], [7.0, 63.8, 1, "100% Ru 4d"], [7.3, 61.0, 2, "82% Ru 4d"], [7.7, 65.2, 1, "100% Ru 4d"], [11.7, 38.3, 4, "42% C 2p, 37% N 2p"], [13.2, 49.9, 2, "38% C 2p, 27% C 2s"], [15.6, 29.0, 4, "52% C 2p, 24% H 1s"], [17.8, 43.9, 2, "33% C 2p, 24% N 2p"], [24.0, 45.4, 2, "41% C 2s, 35% N 2p"], [28.5, 57.5, 2, "49% N 2s, 26% C 2s"], [49.5, 60.0, 3, "99% Ru 4p", "DFT's"], [51.0, 59.8, 3, "99% Ru 4p", "DFT's"], [73.6, 37.2, 2, "97% Ru 4s", "DFT's"], [280.6, 435.5, 4, "99% C 1s", "DFT's"], [392.0, 601.1, 2, "99% N 1s", "DFT's"]], "BEB_cross_section_Å²": {"8 eV": 1.09, "10 eV": 2.79, "12 eV": 4.27, "15 eV": 6.55, "20 eV": 9.85, "30 eV": 13.9, "50 eV": 16.8, "70 eV": 17.2, "100 eV": 16.4, "200 eV": 12.9, "500 eV": 7.55, "1000 eV": 4.57}, "its_peak": {"eV": 66, "Å²": 17.2}, "BEB_rate_coefficient_for_Maxwellian_electrons_m³_per_s": {"kT = 2 eV": 3e-15, "kT = 3 eV": 1.3e-14, "kT = 5 eV": 4.8e-14, "kT = 10 eV": 1.7e-13}, "agreement": "Its first level, at 6.00 eV, is 5% below ωB97M-V's vertical ionisation energy without its spin–orbit shift. Its peak is 19% above that on Hartree–Fock's levels, and its rate at kT = 3 eV is 51% above theirs."}, "in_ωB97M-V": {"dipole_moment_D": 0.77, "mean_polarisability_Å³": 12.7}, "atoms_in_ωB97X-D3(BJ)_Å": "Ru 0.000 0.000 0.000; C 0.557 -0.613 1.639; N 0.913 -1.006 2.693; C 1.351 -1.503 3.943; H 0.515 -1.553 4.646; H 2.121 -0.851 4.363; H 1.769 -2.507 3.827", "run_times": ["ωB97X-D3(BJ) relaxations of a neutral species, with its vibrations, and its single points in four functionals and with spin–orbit coupling, and its ions at that structure, its Hartree–Fock orbitals and its dipole in small fields, in PySCF (7 atoms): 2,250 s on 4 vCPUs (AMD EPYC).", "ωB97X-D3(BJ) single points of a neutral and its cation, with the neutral's Hartree–Fock orbitals and G0W0 levels, in PySCF (7 atoms): 49 s on 4 vCPUs (Intel Xeon)."]}